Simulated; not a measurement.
{"formula": "KIrZnH6", "space_group": "P312", "property": "refractive index and optical absorption", "method": {"name": "r²SCAN with spin–orbit coupling, by independent particles, with the shift that would give HSE06's gap without the coupling, and without excitons, local fields or phonons", "program": "dft", "known_error": "In our tests it missed 15 measured gaps of compounds of Tl, Pb or Bi by 0.4 eV on average, mostly too low, and eight refractive indices were 4% too high."}, "notes": ["Each transition is smeared by 0.1 eV, which limits how well an onset is placed.", "If this gap lies between the filled and the empty d levels of Ir, excitations within that shell can absorb light far below it.", "The onsets share the error of HSE06's gap. In our tests on nine compounds of Pd, Pt or Ir without moments, none an oxide, fluoride or chloride, HSE06 missed the measured gap by 0.3 eV on average, either way.", "The remaining notes are on the crystal's structure and ground state.", "The gap in r²SCAN is typically 20 to 30% too narrow, by our tests.", "With spin–orbit coupling a gap in r²SCAN is usually too narrow, so it needn't be nearer the real one than the gap without."], "values": {"refractive_index_at_long_wavelengths": 1.92, "electronic_permittivity": 3.68, "refractive_index_at_589_nm": 1.96, "refractive_index_at_589_nm_by_polarisation": {"across c": 2.03, "along c": 1.84}, "birefringence_at_long_wavelengths": 0.165, "birefringence_at_589_nm": 0.19, "abbe_number": 28, "onset_of_direct_absorption_at_1_per_μm_eV": 4.26, "onset_above_band_gap_eV": 0.67, "onset_of_direct_absorption_at_10_per_μm_eV": 5.12, "direct_absorption_at_589_nm_per_μm": 0, "efficiency_of_an_ideal_solar_cell_0.5_μm_thick_by_direct_absorption_percent": 0.0}, "structure": {"cell": {"a": 4.606, "c": 5.842}, "sites": [["K", "1a", 0, 0, 0], ["Ir", "1d", "1/3", "2/3", 0.5], ["Zn", "1f", "2/3", "1/3", 0.5], ["H", "6l", 0.0491, 0.3747, 0.3291]], "relaxed_in": "r²SCAN", "starting_structure": "a calculated one from the Alexandria database"}, "ground_state": {"method": "r²SCAN", "program": "dft", "energy_above_hull_meV_per_atom": 0, "magnetic_order": "none"}, "notes_on_the_results": {"notes": ["Every transition is moved up by 1.04 eV, which without the coupling would make the least direct gap 4.53 eV, as in HSE06. The coupling narrows r²SCAN's least direct gap by 0.39 eV, to 3.09 eV, which the shift makes 4.13 eV. It narrows r²SCAN's band gap by 0.19 eV, and the same change turns the 3.78 eV in HSE06 into 3.59 eV.", "Some polarisation reaches 1 per μm at 4.22 eV, and at 5.00 eV all of them do, a spread of 0.77 eV. By axis, it is first reached at 4.22 eV across c and 5.00 eV along c.", "Up to 11 eV, the mean ε₂, smoothed by 0.1 eV, has a peak of 6.1 at 7.8 eV.", "Without the coupling, by the same functional and shift, absorption would reach 1 per μm at 4.53 eV, which is 0.75 eV above its band gap of 3.78 eV; the spread between polarisations would be 0.41 eV; the index at 589 nm would be 1.97; the Abbe number would be 27.8; a film's efficiency would be 0.0%."]}, "run_times": {"this_property": ["HSE06 single point with band energies (9 atoms, 4×4×4 k-mesh, bands at 2 k-points): 10 s on 16 vCPUs (AMD EPYC).", "r²SCAN+SOC single point with band energies (9 atoms, 81 k-points, with a search for the band edges over many further k-points): 8 s on 16 vCPUs (Intel Xeon).", "r²SCAN+SOC single point with independent-particle optics (9 atoms, 245 k-points, 30,625-point k-mesh for the optics, 104 bands): 11 min on 16 vCPUs (Intel Xeon).", "r²SCAN single point with independent-particle optics (9 atoms, 245 k-points, 30,625-point k-mesh for the optics, 52 bands): 87 s on 16 vCPUs (AMD EPYC).", "r²SCAN single point with independent-particle optics (9 atoms, 180 k-points, 52 bands, k·p interpolation between the k-points): 22 s on 4 vCPUs (AMD EPYC).", "Together these used 3.4 vCPU-hours."]}}